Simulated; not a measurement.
{"formula": "Li3VCl6", "space_group": "C2", "property": "magnetic ground state among collinear orders", "method": {"name": "r²SCAN+U (U = 1 eV on V)", "program": "dft", "known_error": "On oxides and halides with a U in our tests, it told rightly whether a magnet has a net moment or is an antiferromagnet in 158 of 184, missed measured ordered moments by 0.3 μB on average, and gave an order to 10 of 11 that really have none. Its competing phases and elements may have used any of our builds. Put on one zero, their energies agreed within 0.13 meV per atom in nine of ten, but about one magnetic run in fifty ended in another state."}, "notes": ["The moments are spins alone, and a site's is that within a sphere whose radius is about 0.4 of its atom's shortest bond.", "In our tests on five chlorides and bromides, the gap in r²SCAN with a U was up to 1.5 eV too narrow."], "caution": "Some of these results are doubtful; see the notes after them.", "values": {"magnetic_order": "ferromagnetic", "kind_of_order_is_decided_in_this_method": false, "net_moment_μB_per_formula_unit": 2.0, "magnetisation_T": 0.12, "site_moments_μB": {"V": 1.76}, "list_of_orders": [{"order": "spins opposed in half of the V–V pairs at 6.23 Å and all at 6.30 Å", "energy_meV_per_magnetic_atom": -0.1}, {"order": "spins opposed in all of the V–V pairs at 6.23 Å and half at 6.30 Å", "energy_meV_per_magnetic_atom": 0.0}, {"order": "parallel spins", "energy_meV_per_magnetic_atom": 0}, {"order": "spins opposed in none of the V–V pairs at 6.23 Å and half at 6.30 Å", "energy_meV_per_magnetic_atom": 0.0}]}, "structure": {"cell": {"a": 6.303, "b": 10.743, "c": 6.293, "beta": 109.5}, "sites": [["Li", "2a", 0, 0, 0], ["Li", "2a", 0, 0.3346, 0], ["Li", "2b", 0, 0.5097, 0.5], ["V", "2a", 0, 0.6697, 0], ["Cl", "4c", 0.2266, 0.5117, 0.2375], ["Cl", "4c", 0.2366, 0.8299, 0.226], ["Cl", "4c", 0.2391, 0.6649, 0.7723]], "relaxed_in": "r²SCAN+U (U = 1 eV on V)", "starting_structure": "a calculated one, made by putting other elements into a structure from the Materials Project or the Crystallography Open Database and relaxing it with the learned potential PET-OMat"}, "ground_state": {"method": "r²SCAN+U", "program": "dft", "energy_above_hull_meV_per_atom": 7}, "notes_on_the_results": {"notes": ["By their coarse meshes of k-points, the list's energies can be several meV off.", "The lowest orders that were compared lie within 1 meV per magnetic atom of each other, so in this method the crystal would order only below about 10 K, if at all, unless other pairs of spins couple more strongly.", "The magnetic order is undecided, since the lowest states are too close to rank with confidence. One of them has opposed spins and no net moment, and the values are for another.", "No state is clearly lower than this one, of those found from seven collinear starts. The list's distances and energies, per V, are from rougher runs with fewer k-points, on the structure relaxed from parallel spins. With the full k-points, and relaxed only where that promised a gain, the best other state lies 0.1 meV per V lower. That is so slight that parallel spins are shown by convention. The gap depends on the order: in r²SCAN+U and on the same k-points, another state, with opposed spins and no net moment, has a gap that is 0.18 eV wider. The list leaves out further states, from +0.1 up.", "The electrons with a U may settle in several states, and this is the lowest that a search found in this cell."]}}